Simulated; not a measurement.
{"material": "amorphous SiO₂/largely crystalline HfO₂ with an oxide layer of 50% Ce and 50% In", "family": "dipole layers between amorphous silica and largely crystalline hafnia", "design": {"dopant": "Ce", "codopant": "In", "share": 50}, "added_cations_1e14_per_cm2": {"Ce": 3.63, "In": 3.63}, "method": "Learned potentials made this structure. NEP89 quenched the two films, and PET-MAD relaxed them, and then, with every mass set to 25 u, melted the middle of the stack at 5000 K, held it at 3200 K for 4.5 ps, cooled it to 1400 K in 9 ps and then to 100 K, and relaxed it. r²SCAN at 500 eV (PAW, Γ point, dipole correction) then relaxed it for up to 12 steps, towards 0.12 eV/Å. Atoms tagged 0 stayed where the potentials put them, and those tagged 2 moved as one body. The undoped stacks' and crystalline oxides' values were calculated beforehand in the DFT code, with the same PAW files. A threshold shift is the vacuum step of a blank, which is the same stack with a layer of HfO₂, less this stack's.", "check_against_measurements": "This method missed its check: for six elements, differences between mean shifts were 0.32 V off, where 0.25 was allowed and predicting no change gives 0.44. That supports a large change's direction, and not its size. The other quantities are unchecked. No measured shift was compared for Ce. No measured shift was compared for In.", "limits": "There is no silicon channel, gate metal or fixed charge, and the layer was put at the interface by hand. The potentials have no explicit long-range electrostatics. PET-MAD's energies favour large dipoles more than r²SCAN's do, so it probably exaggerates differences between layers. The slab's free faces can set its gap. The melt's height is fixed by an assumed volume for each oxide, which the added thickness mostly repeats.", "note": "This is one small glass. Its step scatters from glass to glass by 0.6 to 1.2 V, depending on the layer, so only the mean of many is a prediction. A state's shares are as the DFT code divides it among the atoms, and another division would give other shares.", "zero_of_the_shifts": "The blank only adds HfO₂ to HfO₂, which should shift nothing, yet its vacuum step lies 0.26 ± 0.05 V from that of the stack with no layer, for an unknown cause. So the zero of these shifts is unsure by about that much, and those from the blank were mostly more negative than the measured ones.", "threshold_shift_of_all_cells_V": {"mean": -0.339, "standard_error": 0.061, "cells": 121, "mean_from_the_stack_with_no_layer": -0.083}, "r2SCAN": {"vacuum_step_hafnia_less_silica_eV": -0.413, "slab_gap_eV": 1.575, "highest_filled_state_shares": {"O": 0.96, "Si": 0.0, "Hf": 0.03, "In": 0.0, "Ce": 0.0}, "lowest_empty_state_shares": {"O": 0.04, "Si": 0.0, "Hf": 0.0, "In": 0.0, "Ce": 0.96}, "threshold_shift_V": -0.563, "largest_force_left_eV_per_angstrom": 0.08, "dopants": {"Ce": {"effective_coordination_number": 4.19, "oxygen_bond_angstrom": 2.156, "share_of_its_oxygens_on_Si": 0.5, "share_of_its_oxygens_on_Hf": 0.31}, "In": {"effective_coordination_number": 4.59, "oxygen_bond_angstrom": 2.105, "share_of_its_oxygens_on_Si": 0.06, "share_of_its_oxygens_on_Hf": 0.62}}, "Si_O_Si_bridges": 44, "oxygens_on_one_Si": 8, "O_O_bonds": 0}, "structure_from_the_learned_potentials": {"cell_angstrom": [10.5, 10.5, 30.0], "elements": "O O O O O O Si O Si Si Si O O O O O Si Si Si O O O O O O Si Si Si O O O Si O O O O Si O O O O Si O O O O Si Si O O Si Si O O Si O O O O O Si Si Si Si O O O Si O O O Si O O Hf O O Hf O Hf O O O Hf O Hf O O O O Hf O Hf Hf Hf Hf O O O O O O Hf O O O Hf O Hf O O O O Hf O O Hf Hf O O O Hf O O Hf O Hf O O O Hf Hf O O O Hf Hf O O O O Hf O O O In O O O O In Ce In O In O O Ce O O O O O O Ce Ce", "tags": "1011100110110100010100100110001000010111100100001000111100111110010101012111221222212211122121112112112221111211222212122112211221112212211122211111111111111111111111", "positions_angstrom": [[7.77, 2.519, 10.229], [5.072, 6.774, 6.792], [5.033, 6.715, 10.384], [7.619, 4.337, 11.832], [0.603, 9.402, 12.965], [7.881, 7.636, 6.455], [1.552, 8.604, 6.797], [6.34, 8.736, 11.237], [4.483, 5.262, 9.961], [4.148, 9.952, 6.63], [7.47, 9.867, 11.507], [3.461, 4.731, 11.066], [2.979, 3.093, 6.699], [5.234, 9.818, 15.314], [3.766, 5.393, 8.522], [9.77, 1.144, 8.887], [4.413, 2.364, 6.931], [2.361, 7.411, 14.353], [8.202, 1.289, 9.29], [2.903, 2.36, 12.082], [1.189, 4.68, 8.281], [5.832, 3.13, 6.623], [9.93, 1.09, 11.806], [2.469, 7.542, 7.662], [9.342, 5.638, 5.734], [0.856, 5.896, 11.945], [3.856, 9.974, 14.481], [9.357, 4.074, 6.18], [6.7, 7.83, 8.646], [0.802, 9.751, 7.661], [1.062, 6.378, 10.396], [0.252, 5.694, 9.142], [4.373, 0.968, 6.082], [9.897, 6.681, 8.142], [2.63, 5.498, 6.199], [7.708, 6.66, 10.658], [3.447, 0.871, 9.084], [5.531, 2.432, 11.772], [0.594, 9.848, 10.258], [5.781, 4.273, 9.906], [9.717, 5.968, 12.302], [7.42, 2.819, 6.903], [1.883, 1.278, 8.901], [4.338, 0.507, 13.253], [0.444, 3.66, 6.093], [4.423, 2.023, 8.519], [1.805, 4.212, 6.824], [0.62, 0.262, 8.9], [2.935, 6.388, 15.497], [3.784, 10.035, 8.222], [9.432, 7.019, 6.601], [6.34, 7.835, 7.069], [3.427, 8.51, 13.874], [9.585, 4.874, 9.999], [6.413, 7.515, 10.203], [2.34, 3.137, 16.308], [8.34, 2.939, 5.494], [7.462, 1.465, 7.836], [1.246, 4.339, 12.251], [3.941, 0.57, 10.599], [4.215, 1.427, 11.94], [8.61, 5.468, 11.151], [2.866, 3.943, 12.361], [3.541, 6.37, 7.247], [8.438, 3.956, 7.579], [7.648, 10.48, 10.009], [2.795, 9.296, 5.925], [6.588, 3.341, 10.948], [5.598, 9.187, 6.505], [7.119, 0.326, 12.708], [0.24, 7.899, 6.058], [10.36, 10.04, 11.706], [7.846, 3.118, 22.487], [6.65, 1.324, 20.008], [3.031, 6.723, 20.039], [8.695, 9.82, 15.014], [7.846, 10.119, 22.488], [4.008, 1.364, 22.985], [0.348, 2.274, 14.357], [1.342, 6.613, 24.08], [7.89, 1.366, 24.445], [10.374, 6.615, 22.686], [10.373, 3.115, 22.688], [10.167, 4.922, 19.044], [2.637, 4.864, 24.456], [1.342, 3.113, 24.08], [6.559, 8.707, 20.076], [7.92, 2.53, 14.344], [9.139, 1.485, 20.846], [7.889, 4.865, 24.443], [6.597, 3.112, 24.074], [3.829, 8.39, 20.893], [9.26, 4.864, 22.972], [2.777, 2.936, 20.264], [5.125, 4.77, 18.887], [7.71, 10.232, 20.464], [0.196, 1.363, 24.5], [8.89, 8.22, 20.899], [8.458, 6.332, 18.793], [5.45, 1.362, 24.506], [5.3, 6.736, 19.421], [7.161, 0.695, 17.125], [1.343, 10.112, 24.08], [0.196, 4.865, 24.502], [2.596, 6.617, 22.498], [5.717, 5.361, 16.966], [1.671, 6.921, 17.151], [9.055, 4.832, 20.848], [7.704, 3.19, 20.278], [10.372, 10.113, 22.689], [1.233, 9.282, 20.309], [0.944, 3.495, 19.695], [5.12, 10.113, 22.693], [6.596, 6.612, 24.073], [2.637, 1.367, 24.457], [5.449, 8.362, 24.505], [5.618, 1.618, 18.034], [9.26, 1.364, 22.972], [0.969, 6.54, 19.679], [2.595, 3.118, 22.497], [7.847, 6.617, 22.487], [7.267, 6.748, 20.422], [4.465, 10.475, 18.633], [2.637, 8.366, 24.454], [4.009, 8.363, 22.983], [2.979, 8.144, 18.415], [10.36, 8.286, 19.527], [5.45, 4.863, 24.505], [7.889, 8.365, 24.442], [5.209, 2.249, 16.129], [3.028, 10.135, 20.156], [10.368, 1.571, 19.14], [0.195, 8.362, 24.502], [5.121, 3.113, 22.693], [0.362, 5.466, 17.271], [6.597, 10.112, 24.075], [9.26, 8.363, 22.972], [9.119, 3.164, 18.754], [3.847, 1.344, 20.941], [6.466, 4.846, 20.534], [5.121, 6.612, 22.691], [4.008, 4.863, 22.984], [2.595, 10.119, 22.498], [3.683, 4.832, 20.713], [3.153, 5.608, 18.213], [8.79, 9.782, 17.069], [2.66, 0.028, 15.351], [9.22, 10.129, 19.117], [4.032, 2.996, 18.693], [6.562, 3.356, 18.554], [7.49, 6.44, 16.83], [9.64, 8.151, 14.107], [5.204, 8.561, 18.269], [1.674, 6.768, 13.003], [1.335, 1.396, 15.901], [7.026, 8.389, 17.29], [10.49, 8.266, 17.559], [3.918, 4.178, 15.893], [1.804, 1.192, 19.472], [1.106, 7.908, 15.275], [10.385, 0.917, 17.248], [3.621, 4.32, 13.7], [8.579, 6.757, 15.139], [8.931, 9.129, 11.796], [6.716, 0.859, 14.881], [9.508, 2.754, 13.068]]}, "structure_after_r2SCAN": {"cell_angstrom": [10.5, 10.5, 30.0], "elements": "O O O O O O Si O Si Si Si O O O O O Si Si Si O O O O O O Si Si Si O O O Si O O O O Si O O O O Si O O O O Si Si O O Si Si O O Si O O O O O Si Si Si Si O O O Si O O O Si O O Hf O O Hf O Hf O O O Hf O Hf O O O O Hf O Hf Hf Hf Hf O O O O O O Hf O O O Hf O Hf O O O O Hf O O Hf Hf O O O Hf O O Hf O Hf O O O Hf Hf O O O Hf Hf O O O O Hf O O O In O O O O In Ce In O In O O Ce O O O O O O Ce Ce", "tags": "1011100110110100010100100110001000010111100100001000111100111110010101012111221222212211122121112112112221111211222212122112211221112212211122211111111111111111111111", "positions_angstrom": [[7.784, 2.544, 10.199], [5.072, 6.774, 6.792], [5.058, 6.74, 10.379], [7.662, 4.376, 11.821], [0.697, 9.534, 12.91], [7.881, 7.636, 6.455], [1.552, 8.604, 6.797], [6.387, 8.738, 11.26], [4.516, 5.288, 9.95], [4.148, 9.952, 6.63], [7.498, 9.893, 11.513], [3.499, 4.775, 11.058], [2.979, 3.093, 6.699], [5.292, 9.955, 15.348], [3.766, 5.393, 8.522], [9.77, 1.144, 8.887], [4.413, 2.364, 6.931], [2.477, 7.574, 14.219], [8.202, 1.289, 9.29], [2.924, 2.431, 12.044], [1.189, 4.68, 8.281], [5.832, 3.13, 6.623], [9.948, 1.15, 11.697], [2.469, 7.542, 7.662], [9.342, 5.638, 5.734], [0.904, 5.99, 11.916], [3.941, 10.101, 14.468], [9.357, 4.074, 6.18], [6.7, 7.83, 8.646], [0.802, 9.751, 7.661], [1.078, 6.421, 10.35], [0.252, 5.694, 9.142], [4.373, 0.968, 6.082], [9.897, 6.681, 8.142], [2.63, 5.498, 6.199], [7.755, 6.684, 10.631], [3.447, 0.871, 9.084], [5.565, 2.504, 11.756], [0.61, 9.827, 10.228], [5.824, 4.31, 9.876], [9.771, 6.046, 12.272], [7.42, 2.819, 6.903], [1.883, 1.278, 8.901], [4.415, 0.669, 13.279], [0.444, 3.66, 6.093], [4.423, 2.023, 8.519], [1.805, 4.212, 6.824], [0.62, 0.262, 8.9], [3.112, 6.616, 15.378], [3.784, 10.035, 8.222], [9.432, 7.019, 6.601], [6.34, 7.835, 7.069], [3.532, 8.689, 13.741], [9.609, 4.866, 10.008], [6.444, 7.53, 10.211], [2.466, 3.41, 16.344], [8.34, 2.939, 5.494], [7.462, 1.465, 7.836], [1.288, 4.439, 12.243], [3.958, 0.608, 10.605], [4.245, 1.511, 11.92], [8.656, 5.509, 11.159], [2.897, 4.01, 12.361], [3.541, 6.37, 7.247], [8.438, 3.956, 7.579], [7.646, 10.483, 10.0], [2.795, 9.296, 5.925], [6.636, 3.391, 10.931], [5.598, 9.187, 6.505], [7.125, 0.373, 12.685], [0.24, 7.899, 6.058], [10.395, 10.11, 11.665], [8.116, 3.62, 22.356], [6.91, 1.807, 19.919], [3.292, 7.218, 19.901], [8.81, 10.115, 14.924], [8.115, 10.621, 22.356], [4.277, 1.866, 22.853], [0.644, 2.363, 14.153], [1.612, 7.115, 23.948], [8.159, 1.868, 24.313], [10.644, 7.117, 22.554], [10.643, 3.617, 22.556], [10.412, 5.387, 18.932], [2.906, 5.366, 24.324], [1.612, 3.615, 23.949], [6.828, 9.186, 19.903], [8.099, 2.627, 14.269], [9.409, 1.973, 20.712], [8.159, 5.367, 24.311], [6.866, 3.614, 23.943], [4.09, 8.886, 20.754], [9.529, 5.366, 22.84], [3.016, 3.431, 20.133], [5.381, 5.23, 18.794], [7.962, 10.701, 20.341], [0.466, 1.865, 24.369], [9.155, 8.699, 20.762], [8.674, 6.76, 18.665], [5.719, 1.864, 24.374], [5.557, 7.212, 19.262], [7.325, 1.044, 17.054], [1.612, 10.614, 23.949], [0.465, 5.366, 24.37], [2.865, 7.119, 22.367], [5.884, 5.718, 16.839], [1.902, 7.296, 17.055], [9.312, 5.334, 20.723], [7.968, 3.677, 20.165], [10.642, 10.615, 22.557], [1.496, 9.748, 20.17], [1.172, 3.963, 19.606], [5.39, 10.615, 22.561], [6.866, 7.114, 23.942], [2.906, 1.869, 24.325], [5.719, 8.864, 24.374], [5.86, 2.067, 17.986], [9.529, 1.866, 22.841], [1.233, 7.02, 19.49], [2.864, 3.62, 22.366], [8.116, 7.119, 22.356], [7.52, 7.228, 20.303], [4.715, 10.928, 18.551], [2.907, 8.868, 24.322], [4.278, 8.865, 22.851], [3.245, 8.559, 18.25], [10.62, 8.771, 19.387], [5.719, 5.365, 24.374], [8.158, 8.867, 24.31], [5.378, 2.56, 16.048], [3.279, 10.64, 20.064], [10.616, 2.057, 19.01], [0.465, 8.864, 24.371], [5.39, 3.615, 22.561], [0.576, 5.871, 17.136], [6.866, 10.614, 23.943], [9.53, 8.865, 22.84], [9.365, 3.641, 18.623], [4.098, 1.858, 20.809], [6.722, 5.326, 20.428], [5.39, 7.114, 22.559], [4.277, 5.365, 22.852], [2.864, 10.621, 22.366], [3.942, 5.318, 20.578], [3.374, 6.009, 18.093], [9.019, 10.212, 16.976], [2.732, 0.115, 15.351], [9.476, 10.604, 19.009], [4.288, 3.467, 18.551], [6.821, 3.817, 18.445], [7.65, 6.803, 16.762], [9.734, 8.38, 14.128], [5.446, 9.036, 18.076], [1.772, 6.893, 12.901], [1.576, 1.66, 15.822], [7.282, 8.783, 17.13], [10.729, 8.729, 17.414], [4.057, 4.471, 15.897], [2.064, 1.679, 19.323], [1.245, 8.088, 15.148], [10.546, 1.366, 17.126], [3.649, 4.384, 13.696], [8.662, 6.91, 15.008], [8.976, 9.193, 11.804], [6.767, 1.043, 14.84], [9.675, 2.826, 13.01]]}, "run_times": ["melt and quench of 2 cells with the learned potential PET-MAD, 64 runs (166 atoms): 2,064 to 6,425 s each on 4 vCPUs (AMD EPYC, Intel Xeon).", "r²SCAN relaxation, 127 runs (166 atoms): 439 to 4,465 s each on 16 vCPUs (AMD EPYC, Intel Xeon).", "HSE06 single point, 4 runs (166 atoms): 802 to 1,595 s each on 16 vCPUs (AMD EPYC, Intel Xeon).", "r²SCAN relaxation, with no result as it passed its time limit: 21,604 s on 16 vCPUs (AMD EPYC)."]}